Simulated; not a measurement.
{"material": "amorphous Si₆₆Zr₂₂Al₁₂ oxynitride with 66% N", "nominal_atomic_percent": {"Al": 4.88, "N": 39.16, "O": 20.17, "Si": 26.84, "Zr": 8.95}, "how_its_cells_were_made": "The learned potential PET-MAD-S 1.6 cooled 6 melts of about 100 atoms (starting temperature 3800 to 4300 K) at 84 to 94 K/ps, with its pressure corrected to DFT's, to 45% of their starting temperature, and then to 300 K in a few ps. VASP, in r²SCAN+rVV10 without spin, then relaxed each glass's atoms and volume at 0 K. Springs kept the hot anions from pairing. So fast a quench leaves more disorder than a real glass has, and the composition may really crystallise or unmix.", "cells": 6, "density": {"method": "The volume that VASP's r²SCAN+rVV10 gave after the learned potential's quench.", "known_error": "It was 4% from the measured density (root mean square) in 45 oxide glasses and dense films.", "g_per_cm3": 3.57}, "thermal_conductivity": {"method": "Calculated by the harmonic theory of Allen and Feldman, in r²SCAN+rVV10 without spin, by our plane-wave PAW DFT code. That relaxed each cell's atoms again at its volume, to 0.003 eV/Å, and found its force constants by perturbation theory, at 500 eV and Γ. They were interpolated to 4×4×4 wavevectors, with the long-ranged forces of the Born charges. A mode's diffusivity sums its couplings to the others by the heat flux, and we gave that sum's delta function a Gaussian's standard deviation of 1.5 to 1.7 meV, which is four spacings of the lower half of the modes. The modes have Bose–Einstein statistics, and the structure is frozen at every temperature. Anharmonicity, the long free paths of sound waves, any electrons' heat and a film's interfaces are left out.", "known_error": "It usually reads low, and it failed its check on films. For about 55 bulk oxide glasses at room temperature, it gave a median 0.8 of the measured value, and 0.65 to 1.1 for eight in ten. About a quarter of those were measured as diffusivities, which we multiplied by our own heat capacities. For 19 oxide and nitride films the median was 0.8 too, but that range was 0.5 to 1.6, and it predicted the changes between one laboratory's films no better than assuming none. In–Zn and In–Ga–Zn oxides read 0.45 to 0.75, and no oxide of Hf or Zr could be checked. Other temperatures are nearly unchecked, and the cold values can be much lower still, as Si₃N₄'s was at 100 K.", "numerical_tests": "In tests on three to fourteen oxide cells each, other k-points, a higher cutoff or HSE06 moved the value at 300 K by under 2%. Twice the atoms moved Al₂O₃'s by 2%, and SiO₂'s by −1 ± 8%. VASP's force constants, with our own sum, agreed within 3% in two cells.", "at_300_k_w_per_m_k": 1.01, "its_standard_error_over_the_cells": 0.03, "by_cell_at_300_k_w_per_m_k": {"1": 1.11, "2": 1.07, "3": 0.924, "4": 0.958, "5": 1.03, "6": 0.935}, "thermal_diffusivity_at_300_k_mm2_per_s": 0.477, "by_temperature_w_per_m_k": {"100 K": 0.406, "150 K": 0.622, "200 K": 0.787, "250 K": 0.911, "300 K": 1.01, "400 K": 1.13, "500 K": 1.21, "600 K": 1.26}}, "minimum_thermal_conductivity": {"method": "Cahill and Pohl's formula, for comparison, with the speeds of sound from Voigt's averages of VASP's r²SCAN+rVV10 elastic constants. For those a learned potential proposed how the ions follow a strain.", "known_error": "For about 75 oxides and nitrides, the value at 300 K was a median 1.0 times the measured one, and 0.7 to 1.6 for eight in ten. Such cells' Young's moduli average about a fifth under the measured ones, so the speeds are probably a tenth low.", "longitudinal_and_transverse_speeds_km_per_s": [7.73, 4.32], "at_300_k_w_per_m_k": 1.3, "at_high_temperature_w_per_m_k": 1.7}, "thermodynamics": {"method": "Our harmonic sums over the same r²SCAN+rVV10 modes of our DFT code, at constant volume.", "known_error": "They weren't checked against measurements. They leave out anharmonicity, expansion, the glass transition and the configurational entropy.", "heat_capacity_j_per_g_k": {"100 K": 0.179, "150 K": 0.305, "200 K": 0.417, "250 K": 0.512, "300 K": 0.59, "400 K": 0.704, "500 K": 0.777, "600 K": 0.826}, "vibrational_entropy_at_300_k_j_per_k_and_mole_of_atoms": 12.9, "zero_point_energy_mev_per_atom": 98.8}, "vibrations": {"method": "Our sums over the same harmonic r²SCAN+rVV10 modes and Allen–Feldman diffusivities of our DFT code, with the cells pooled. A participation ratio is 1 where all atoms share a mode's energy equally.", "known_error": "They weren't checked against measurements. In four cells of various glasses, VASP's wavenumbers agreed within about 5 cm⁻¹ (root mean square). So small a cell describes the lowest band poorly, and overstates a localised mode's participation ratio.", "columns": ["per cent of the modes", "their mean diffusivity in mm²/s", "per cent of the conductivity at 300 K", "their mean participation ratio at Γ", "per cent of the infrared intensity at Γ, by the Born charges of every cell"], "by_wavenumber_per_cm": {"0 to 100": [3.0, 1.036, 10.6, 0.17, 0.4], "100 to 200": [10.9, 0.625, 22.4, 0.29, 2.0], "200 to 300": [12.9, 0.539, 21.3, 0.43, 3.4], "300 to 400": [13.3, 0.485, 17.7, 0.46, 5.4], "400 to 500": [11.9, 0.417, 11.8, 0.43, 8.8], "500 to 600": [9.9, 0.346, 6.9, 0.38, 9.7], "600 to 700": [7.9, 0.276, 3.6, 0.31, 11.5], "700 to 800": [7.7, 0.229, 2.3, 0.25, 14.3], "800 to 900": [7.2, 0.196, 1.4, 0.18, 15.4], "900 to 1000": [7.3, 0.215, 1.2, 0.17, 15.8], "1000 to 1100": [5.4, 0.244, 0.8, 0.14, 9.6], "1100 to 1200": [2.2, 0.139, 0.1, 0.06, 3.1], "1200 to 1300": [0.4, 0.075, 0.0, 0.03, 0.7]}}, "dielectric_response": {"method": "Perturbation theory in r²SCAN+rVV10 by our DFT code, on a shifted 2×2×2 mesh, with the ions' part from the harmonic modes at Γ. One soft mode can dominate that part in a cell, so these are medians over every cell.", "known_error": "These weren't themselves checked against measurements. In 356 oxide cells both constants were a median 2% above those of a method in VASP, whose static constant erred by about 25% against measured oxides. That one was 1.6 to 1.8 times too high for five of nine films with much La or Zr, and only 0.4 to 0.6 of the four highest measured constants, those of Nb₂O₅, SrTa₂O₆, LaLuO₃ and a bismuth borate.", "electronic_dielectric_constant": 4.22, "static_dielectric_constant": 12.0, "mean_born_charges_e": {"Al": 2.8, "N": -2.53, "O": -2.19, "Si": 3.3, "Zr": 4.53}}, "run_times": ["r²SCAN+rVV10 relaxation, perturbation theory with a field and Allen–Feldman sums in our DFT code, 6 runs (96 to 103 atoms): 355 to 463 s each on 16 vCPUs (AMD EPYC)."]}